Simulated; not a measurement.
{"formula": "Ca4TiN4", "space_group": "P-1", "property": "surface energy and band edges", "of": {"face": "(1 0 1)", "termination": "Ca, with CaN at 0.49 Å beneath it as cut"}, "method": {"name": "r²SCAN on a slab, with HSE06 for the band edges that are marked so", "program": "dft", "known_error": "In our tests on ten faces, ionisation energies were on average 0.4 eV off in HSE06 and 0.8 in r²SCAN, and up to 1.1 and 1.7 too low (MgO), and seven faces' affinities 0.3 and 0.4 eV off on average, and up to 0.9 and 1.2; the surface energy is untested."}, "notes": ["The band edges are the crystal's own, and leave out the face's states in the gap.", "The cut breaks 20.4 Ca–N (2.40 to 2.87 Å) bonds per nm², for the two new faces together.", "The slab is bare and stoichiometric. A learned potential (PET-OMat) chose its cut and starting positions, from which r²SCAN relaxed it, with its middle held. A reconstruction may have been missed.", "The remaining notes are on the crystal's structure and ground state.", "The gap in r²SCAN is typically 20 to 30% too narrow, by our tests."], "caution": "Some of these results are doubtful; see the notes after them.", "values": {"surface_energy_J_per_m2": 1.11, "ionisation_energy_eV": 2.04, "electron_affinity_eV": 0.1, "ionisation_energy_hse06_eV": 2.34, "electron_affinity_hse06_eV": -0.14, "gap_at_face_eV": 0.8, "empty_surface_states_below_conduction_bottom_eV": 1.14, "tensile_surface_stress_averaged_over_directions_N_per_m": 0.8, "outer_atoms_move_out_from_slab_middle_A": {"Ca": -0.05}}, "structure": {"cell": {"a": 5.972, "b": 6.009, "c": 8.957, "alpha": 71.69, "beta": 79.55, "gamma": 67.97}, "sites": [["Ca", "2i", 0.2287, 0.4204, 0.3231], ["Ca", "2i", 0.2358, 0.9543, 0.1063], ["Ca", "2i", 0.2611, 0.7703, 0.5189], ["Ca", "2i", 0.2706, 0.5191, 0.9274], ["Ti", "2i", 0.284, 0.1523, 0.7435], ["N", "2i", 0.0294, 0.2916, 0.8898], ["N", "2i", 0.1186, 0.1674, 0.5718], ["N", "2i", 0.482, 0.3649, 0.696], ["N", "2i", 0.487, 0.824, 0.8639]], "relaxed_in": "r²SCAN", "starting_structure": "a measured one from the Crystallography Open Database", "slab": {"atoms": 90, "thickness_A": 23.9, "surface_cell": {"a": 6.01, "b": 9.82, "gamma": 86.6}}}, "ground_state": {"method": "r²SCAN", "program": "dft", "energy_above_hull_meV_per_atom": 0, "magnetic_order": "none"}, "notes_on_the_results": {"notes": ["The lowest of the face's empty states lies only 1.24 eV under the vacuum level, and so may reach well outside the face."]}, "run_times": {"this_property": ["The learned potential PET-OMat, first guess at the structure, which DFT may not use (18 atoms): 11 s on 4 vCPUs (AMD EPYC).", "The learned potential PET-OMat, screening and relaxations of candidate slabs, 3 runs (at most 128 atoms): from 1.8 min (1 face) to 9.7 min (19 faces) on 16 vCPUs (AMD EPYC), summing to 16 min.", "r²SCAN relaxation in a fixed cell (54 atoms, 6 k-points, cell with vacuum, 6 steps): 1.7 min on 4 vCPUs (Intel Xeon 6975P-C).", "r²SCAN relaxation in a fixed cell, 5 runs (cell with vacuum): from 21 s (36 atoms, 9 k-points, 6 steps) to 2.8 min (180 atoms, 6 k-points, 6 steps) on 16 vCPUs, summing to 6.8 min.", "r²SCAN single point, 2 runs: 29 s (18 atoms, 120 k-points) and 2.1 min (54 atoms, 15 k-points, cell with vacuum) on 4 vCPUs (Intel Xeon).", "r²SCAN single point, 9 runs: from 7 s (36 atoms, 9 k-points, cell with vacuum) to 6.3 min (180 atoms, 6 k-points, cell with vacuum) on 16 vCPUs, summing to 12 min.", "r²SCAN single point with band energies, 3 runs (cell with vacuum): from 65 s (54 atoms, 25 k-points, bands at 29 k-points) to 3.9 min (180 atoms, 6 k-points, bands at 14 k-points) on 16 vCPUs, summing to 6.2 min.", "r²SCAN single point with band energies, 2 runs (18 atoms, bands at 1 k-point): 8 s (30 k-points) and 9 s (32 k-points) on 4 vCPUs (AMD EPYC).", "HSE06 single point (18 atoms, 32 k-points): 22 s on 16 vCPUs (AMD EPYC).", "HSE06 single point, 2 runs (cell with vacuum): 37 s (36 atoms, 9 k-points) and 2.3 min (54 atoms, 6 k-points) on 16 vCPUs.", "Together these used 12 vCPU-hours.", "These runs were for 3 cuts of its faces together."]}}